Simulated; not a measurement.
{"formula": "Ir2Se3", "space_group": "R-3c", "property": "relaxed structure and formation energy", "method": {"name": "r²SCAN", "program": "dft", "known_error": "On compounds other than oxides and halides in our tests, it missed measured formation enthalpies by 0.06 eV per atom and volumes by 1.6% on average. Its competing phases and elements may have used any of our builds. Put on one zero, their energies agreed within 0.13 meV per atom in nine of ten, but about one magnetic run in fifty ended in another state."}, "notes": ["A learned potential took the relaxation's first steps, and DFT finished it. No distortion of lower symmetry was looked for, except any that an order of spins or orbitals brings, so the crystal may be unstable against one.", "The values with spin–orbit coupling rest on a further run, with no atom moved. All the others leave it out.", "The hull is built from a list of measured and predicted phases of these elements, in the same method. Most of those were relaxed by a learned potential and then loosely by DFT, which in a few left the potential's cell as it was.", "In our tests the cohesive energies of 22 transition metals missed by 0.4 eV per atom on average, and a compound carries its elements' errors in proportion.", "The formation energy is relative to fcc Ir and trigonal Se."], "caution": "Some of these results are doubtful; see the notes after them.", "values": {"formation_energy_eV_per_atom": -0.327, "energy_above_hull_meV_per_atom": 47, "cohesive_energy_eV_per_atom": 4.69, "band_gap_eV": 0.63, "gap_is_direct": false, "least_direct_gap_eV": 0.93, "density_g_per_cm3": 10.81, "volume_Å3_per_atom": 19.09, "magnetic_order": "none", "formation_energy_with_spin_orbit_eV_per_atom": -0.32, "band_gap_with_spin_orbit_eV": 0.54, "least_direct_gap_with_spin_orbit_eV": 0.8, "dimensions_of_bonding": 3, "is_polar": false, "nearest_neighbours_Å": {"Ir–Se": 2.48}, "neighbours": {"Ir": "6 Se (3 at 2.48 and 3 at 2.52 Å) [IrSe₆ octahedron, angles 80 to 102°]", "Se": "4 Ir (2 at 2.48 and 2 at 2.52 Å)"}, "shortest_distances_of_other_pairs_Å": {"Ir–Ir": 3.36}, "lowest_mixture_of_other_formulas": [{"formula": "IrSe2", "space_group": "Pnma", "share_of_atoms": 0.9, "formation_energy_eV_per_atom": -0.416, "structure_is_from": "the Materials Project"}, {"formula": "Ir", "share_of_atoms": 0.1}], "energy_above_that_mixture_meV_per_atom": 47}, "structure": {"cell": {"a": 6.32, "c": 16.554}, "sites": [["Ir", "12c", 0, 0, 0.1485], ["Se", "18e", 0.2967, 0, 0.25]], "relaxed_in": "r²SCAN", "before_relaxation": {"source": "a calculated one from the Alexandria database", "space_group": "R-3c", "cell": {"a": 6.368, "c": 16.662}, "sites": [["Ir", "12c", 0, 0, 0.1481], ["Se", "18e", 0.2962, 0, 0.25]]}}, "notes_on_the_results": {"notes": ["With a gap as narrow as this crystal's, r²SCAN can put the wrong valley lowest, as it does in Ge.", "Through its 6 Se, Ir shares a face with 1 Ir, edges with 3 Ir, and corners with 9 Ir (Ir–Se–Ir 118 to 133°).", "Another structure of this formula, one built by analogy with a form of Rh₂Se₃, in space group Pbcn, lies 5 meV per atom below the crystal, which counts as a tie, and its volume is about 4% smaller.", "The relaxed crystal is itself among the listed phases, one built by analogy with a form of Ir₂S₃.", "No moments survive from a start with parallel spins.", "The band gap is indirect, from Γ to the zone-boundary point k = (0, 0.5, 1). The least direct gap lies at a point near k = (0, 0.33, 0.87). Here k is in the reciprocal axes of the conventional cell.", "At its size, the gap in r²SCAN is typically 20 to 40% too narrow, by our tests, and can be under half the real one."]}, "run_times": {"relaxation_and_ground_state": ["The learned potential PET-MAD, first guess at the structure, which DFT may not use (10 atoms): 17 s on 4 vCPUs (AMD EPYC).", "r²SCAN single point, 3 runs (10 atoms): from 7 s (4×4×4 k-mesh) to 11 s (6×6×6 k-mesh) on 4 vCPUs (AMD EPYC), summing to 28 s.", "r²SCAN relaxation (10 atoms, 100 k-points, 5 steps): 15 s on 4 vCPUs (AMD EPYC).", "r²SCAN single point with band energies, 3 runs (10 atoms, 5×5×5 k-mesh): from 9 s (bands at 11 k-points) to 19 s (bands at 101 k-points) on 4 vCPUs (AMD EPYC), summing to 40 s.", "r²SCAN+SOC single point with band energies (10 atoms, 4×4×4 k-mesh, bands at 11 k-points): 8 s on 16 vCPUs (AMD EPYC).", "Together these used 8.8 vCPU-minutes."]}}